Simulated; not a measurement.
{"material": "amorphous SiO₂/largely crystalline HfO₂ with an oxide layer of 75% Dy and 25% Y", "family": "dipole layers between amorphous silica and largely crystalline hafnia", "design": {"dopant": "Y", "codopant": "Dy", "share": 75}, "added_cations_1e14_per_cm2": {"Dy": 5.44, "Y": 1.81}, "method": "Learned potentials made this structure. NEP89 quenched the two films, and PET-MAD relaxed them, and then, with every mass set to 25 u, melted the middle of the stack at 5000 K, held it at 3200 K for 4.5 ps, cooled it to 1400 K in 9 ps and then to 100 K, and relaxed it. r²SCAN in our DFT code at 500 eV (PAW, Γ point, dipole correction) then relaxed it for up to 12 steps, towards 0.12 eV/Å. Atoms tagged 0 stayed where the potentials put them, and those tagged 2 moved as one body. The undoped stacks' and crystalline oxides' values were calculated beforehand in our DFT code, with the same PAW files. A threshold shift is the vacuum step of a blank, which is the same stack with a layer of HfO₂, less this stack's. The learned potential is poor for open 4f shells, so it melted Y in place of Dy, and only the DFT relaxation tells the two apart. There Dy is trivalent, with its 4f electrons held in the core, so their levels are left out of the gap.", "check_against_measurements": "This method missed its check: for six elements, differences between mean shifts were 0.32 V off, where 0.25 was allowed and predicting no change gives 0.44. That supports a large change's direction, and not its size. The other quantities are unchecked. Measured with Dy alone, in other stacks: about −0.25 V from a 1 nm cap, of which an unknown share reached the interface (Van Elshocht et al., Journal of Vacuum Science and Technology B 27, 209, 2009). Measured with Y alone, in other stacks: −0.14 V for 0.1 nm of its oxide, and −0.22 V for 0.7 nm (Zheng et al., IEEE Transactions on Electron Devices, 2022).", "limits": "There is no silicon channel, gate metal or fixed charge, and the layer was put at the interface by hand. The potentials have no explicit long-range electrostatics. PET-MAD's energies favour large dipoles more than r²SCAN's do, so it probably exaggerates differences between layers. The slab's free faces can set its gap. The melt's height is fixed by an assumed volume for each oxide, which the added thickness mostly repeats.", "note": "This is one small glass. Its step scatters from glass to glass by 0.6 to 1.2 V, depending on the layer, so only the mean of many is a prediction. A state's shares are as our DFT code divides it among the atoms, and another division would give other shares.", "caution": "Some of these results are doubtful; see the notes after them.", "zero_of_the_shifts": "The blank only adds HfO₂ to HfO₂, which should shift nothing, yet its vacuum step lies 0.26 ± 0.05 V from that of the stack with no layer, for an unknown cause. So the zero of these shifts is unsure by about that much, and those from the blank were mostly more negative than the measured ones.", "threshold_shift_of_all_cells_V": {"mean": -0.321, "standard_error": 0.068, "cells": 128, "mean_from_the_stack_with_no_layer": -0.056}, "r2SCAN": {"vacuum_step_hafnia_less_silica_eV": -0.905, "slab_gap_eV": 4.149, "highest_filled_state_shares": {"Si": 0.0, "O": 0.95, "Hf": 0.05, "Dy": 0.0, "Y": 0.0}, "lowest_empty_state_shares": {"Si": 0.02, "O": 0.52, "Hf": 0.34, "Dy": 0.08, "Y": 0.04}, "threshold_shift_V": -0.947, "largest_force_left_eV_per_angstrom": 0.212, "dopants": {"Dy": {"effective_coordination_number": 5.42, "oxygen_bond_angstrom": 2.265, "share_of_its_oxygens_on_Si": 0.25, "share_of_its_oxygens_on_Hf": 0.79}, "Y": {"effective_coordination_number": 4.24, "oxygen_bond_angstrom": 2.167, "share_of_its_oxygens_on_Si": 0.33, "share_of_its_oxygens_on_Hf": 0.67}}, "Si_O_Si_bridges": 42, "oxygens_on_one_Si": 12, "O_O_bonds": 0}, "structure_from_the_learned_potentials": {"cell_angstrom": [10.5, 10.5, 29.0], "elements": "Si Si Si O O O O O Si O O O O O O O O O Si O Si O O O Si O O O O O Si O Si O O Si Si O Si Si Si O O O Si O O O Si O O Si O Si Si O O O O O O O O Si O O O Si Si O Si Si Hf O O Hf Hf O Hf O O O O O O Hf O Hf O Hf Hf O O Hf Hf O O O O Hf O O Hf O O O O Hf Hf Hf O Hf O O O O O Hf O O O O O Hf O Hf Hf O Hf O O O Hf O Hf O O O O O Hf O O O O O O O O Dy Dy O O O Dy O O Dy Dy O O Y Dy Y", "tags": "10100011001001011011010010101011010110001111011001101101000110010101100012212221222112122222121212221112112111221111212111212122111122222121112111111111111111111111", "positions_angstrom": [[8.044, 5.159, 14.937], [5.356, 6.507, 5.741], [5.496, 1.64, 9.073], [4.18, 5.397, 5.58], [1.628, 4.806, 5.508], [1.114, 8.47, 7.675], [5.584, 9.23, 11.967], [8.308, 3.517, 11.493], [8.049, 5.33, 5.953], [6.78, 2.412, 8.406], [9.712, 0.235, 12.468], [6.089, 2.103, 5.889], [2.906, 4.525, 7.804], [2.885, 3.893, 11.7], [0.042, 10.028, 5.876], [9.352, 1.051, 10.015], [4.624, 2.504, 10.132], [6.75, 5.894, 5.148], [3.072, 5.561, 9.021], [6.834, 5.259, 16.025], [1.043, 8.726, 6.083], [5.677, 8.199, 9.558], [2.514, 9.02, 5.524], [9.442, 9.755, 8.209], [0.202, 1.754, 9.393], [4.476, 9.098, 7.427], [5.62, 3.946, 11.995], [7.927, 3.803, 6.461], [9.186, 4.036, 15.173], [8.487, 1.21, 6.658], [9.504, 4.158, 10.617], [1.483, 1.459, 10.292], [0.017, 8.71, 8.833], [3.783, 0.685, 12.701], [3.513, 2.834, 5.867], [4.673, 9.945, 13.153], [9.407, 10.234, 10.969], [0.571, 7.324, 5.422], [4.574, 1.642, 6.24], [4.758, 7.742, 8.261], [4.416, 3.87, 10.956], [2.878, 3.732, 19.732], [5.982, 0.304, 9.819], [7.346, 5.031, 13.467], [0.358, 5.767, 5.861], [10.306, 3.309, 9.511], [0.178, 9.331, 10.35], [5.62, 6.753, 7.324], [9.351, 6.058, 8.387], [1.827, 5.645, 10.033], [8.785, 5.213, 9.635], [4.083, 9.208, 5.846], [4.36, 5.122, 9.931], [1.703, 5.194, 11.592], [9.804, 0.37, 7.08], [9.75, 7.372, 9.17], [4.896, 7.964, 5.122], [0.142, 5.61, 7.482], [4.504, 1.344, 7.845], [7.941, 9.388, 10.868], [2.776, 3.306, 16.0], [0.369, 1.413, 7.785], [4.37, 0.25, 5.422], [7.109, 3.668, 12.616], [9.456, 5.36, 5.126], [2.007, 6.313, 12.663], [3.315, 7.041, 8.427], [10.245, 7.113, 15.405], [6.323, 9.387, 10.509], [8.207, 6.273, 7.273], [3.06, 4.377, 6.181], [7.349, 2.369, 6.87], [8.184, 4.703, 19.765], [9.948, 5.112, 23.822], [6.451, 7.919, 23.877], [8.39, 10.05, 19.834], [1.201, 9.07, 23.446], [9.95, 10.362, 23.823], [8.198, 3.819, 23.451], [8.796, 0.444, 17.995], [1.2, 7.6, 22.056], [1.198, 5.075, 21.864], [2.948, 5.112, 23.818], [0.739, 9.018, 18.052], [4.911, 8.562, 18.417], [2.95, 1.236, 22.348], [9.579, 7.962, 16.641], [8.201, 9.069, 23.451], [6.446, 2.669, 23.878], [6.448, 1.233, 22.353], [1.199, 3.82, 23.446], [8.197, 2.348, 22.064], [10.024, 3.68, 19.996], [2.95, 6.486, 22.348], [9.99, 2.311, 18.468], [4.708, 10.325, 21.865], [6.456, 0.492, 20.025], [2.95, 7.922, 23.873], [4.705, 5.076, 21.866], [4.7, 3.82, 23.448], [3.054, 6.212, 20.195], [1.19, 6.412, 18.37], [9.863, 7.473, 18.704], [8.2, 7.599, 22.062], [0.63, 8.219, 14.64], [10.305, 1.796, 16.201], [8.198, 5.072, 21.868], [3.005, 7.404, 18.374], [0.809, 3.686, 15.645], [1.184, 10.144, 19.744], [4.702, 7.6, 22.06], [9.947, 1.234, 22.35], [8.512, 5.935, 18.232], [0.887, 3.674, 17.838], [3.696, 8.848, 13.908], [6.404, 6.106, 20.066], [8.198, 10.323, 21.868], [10.174, 10.228, 16.72], [6.449, 5.11, 23.825], [10.044, 8.919, 20.22], [4.47, 5.956, 17.942], [3.81, 5.928, 14.753], [1.198, 10.325, 21.864], [2.514, 7.286, 14.405], [9.952, 7.921, 23.874], [4.509, 10.111, 19.675], [4.703, 9.07, 23.448], [1.197, 2.349, 22.057], [1.199, 4.89, 19.723], [6.439, 8.267, 16.057], [6.407, 3.557, 20.05], [9.951, 6.178, 20.298], [6.451, 6.483, 22.352], [4.7, 2.35, 22.058], [9.948, 6.484, 22.35], [6.45, 10.36, 23.827], [2.951, 10.362, 23.816], [8.887, 10.256, 15.169], [2.947, 2.672, 23.872], [2.968, 0.926, 20.138], [4.712, 4.778, 19.713], [4.57, 0.646, 17.871], [9.95, 2.671, 23.875], [7.947, 8.446, 18.845], [8.81, 6.656, 14.681], [9.948, 1.02, 20.199], [2.81, 8.906, 19.763], [0.806, 2.662, 13.872], [0.766, 5.824, 15.507], [6.61, 7.008, 17.844], [9.214, 1.719, 14.103], [0.174, 4.626, 11.687], [1.097, 0.921, 18.135], [8.232, 3.193, 18.211], [2.889, 2.33, 18.056], [5.773, 10.21, 14.339], [2.987, 8.032, 16.442], [7.552, 8.826, 14.399], [4.669, 9.418, 16.22], [4.845, 3.426, 17.985], [7.229, 2.39, 13.554], [2.014, 1.762, 12.284], [4.658, 4.62, 16.05], [6.43, 2.102, 18.459]]}, "structure_after_r2SCAN": {"cell_angstrom": [10.5, 10.5, 29.0], "elements": "Si Si Si O O O O O Si O O O O O O O O O Si O Si O O O Si O O O O O Si O Si O O Si Si O Si Si Si O O O Si O O O Si O O Si O Si Si O O O O O O O O Si O O O Si Si O Si Si Hf O O Hf Hf O Hf O O O O O O Hf O Hf O Hf Hf O O Hf Hf O O O O Hf O O Hf O O O O Hf Hf Hf O Hf O O O O O Hf O O O O O Hf O Hf Hf O Hf O O O Hf O Hf O O O O O Hf O O O O O O O O Dy Dy O O O Dy O O Dy Dy O O Y Dy Y", "tags": "10100011001001011011010010101011010110001111011001101101000110010101100012212221222112122222121212221112112111221111212111212122111122222121112111111111111111111111", "positions_angstrom": [[8.537, 5.049, 14.607], [5.356, 6.507, 5.741], [5.501, 1.624, 9.07], [4.18, 5.397, 5.58], [1.628, 4.806, 5.508], [1.114, 8.47, 7.675], [5.905, 9.12, 11.948], [8.504, 3.306, 11.389], [8.049, 5.33, 5.953], [6.78, 2.412, 8.406], [9.288, -0.163, 12.475], [6.089, 2.103, 5.889], [2.906, 4.525, 7.804], [3.063, 3.952, 11.678], [0.042, 10.028, 5.876], [9.506, 1.042, 10.115], [4.654, 2.504, 10.156], [6.75, 5.894, 5.148], [3.122, 5.556, 9.003], [7.357, 5.069, 15.721], [1.043, 8.726, 6.083], [5.642, 8.158, 9.554], [2.514, 9.02, 5.524], [9.442, 9.755, 8.209], [0.342, 1.697, 9.411], [4.476, 9.098, 7.427], [5.843, 3.956, 11.883], [7.927, 3.803, 6.461], [9.648, 3.88, 14.824], [8.487, 1.21, 6.658], [9.672, 4.109, 10.598], [1.661, 1.318, 10.219], [0.017, 8.71, 8.833], [4.093, 0.513, 12.665], [3.513, 2.834, 5.867], [5.0, 9.803, 13.145], [9.364, 10.12, 10.889], [0.571, 7.324, 5.422], [4.574, 1.642, 6.24], [4.758, 7.742, 8.261], [4.576, 3.935, 10.912], [3.465, 3.251, 19.34], [5.94, 0.277, 9.821], [7.752, 5.014, 13.175], [0.358, 5.767, 5.861], [10.546, 3.272, 9.55], [0.212, 9.292, 10.349], [5.62, 6.753, 7.324], [9.351, 6.058, 8.387], [1.889, 5.61, 10.017], [8.889, 5.128, 9.619], [4.083, 9.208, 5.846], [4.47, 5.144, 9.851], [1.812, 5.19, 11.578], [9.804, 0.37, 7.08], [9.733, 7.376, 9.161], [4.896, 7.964, 5.122], [0.142, 5.61, 7.482], [4.504, 1.344, 7.845], [7.996, 9.284, 10.471], [3.225, 3.0, 15.625], [0.369, 1.413, 7.785], [4.37, 0.25, 5.422], [7.334, 3.612, 12.499], [9.456, 5.36, 5.126], [2.164, 6.332, 12.597], [3.315, 7.041, 8.427], [10.662, 6.952, 15.219], [6.381, 9.337, 10.406], [8.207, 6.273, 7.273], [3.06, 4.377, 6.181], [7.349, 2.369, 6.87], [8.742, 4.221, 19.437], [10.541, 4.557, 23.515], [7.044, 7.364, 23.57], [8.956, 9.592, 19.526], [1.795, 8.515, 23.139], [10.543, 9.807, 23.516], [8.792, 3.264, 23.144], [9.358, -0.002, 17.726], [1.793, 7.045, 21.748], [1.791, 4.52, 21.557], [3.542, 4.557, 23.51], [1.23, 8.577, 17.743], [5.501, 8.102, 18.179], [3.543, 0.681, 22.04], [9.876, 7.592, 16.492], [8.795, 8.514, 23.143], [7.04, 2.114, 23.571], [7.042, 0.678, 22.046], [1.792, 3.265, 23.138], [8.79, 1.793, 21.757], [10.596, 3.184, 19.693], [3.544, 5.931, 22.04], [10.542, 1.841, 18.161], [5.301, 9.77, 21.558], [7.032, 0.043, 19.727], [3.544, 7.367, 23.566], [5.298, 4.521, 21.559], [5.293, 3.265, 23.141], [3.672, 5.69, 19.904], [1.782, 5.98, 18.128], [10.428, 7.023, 18.467], [8.794, 7.044, 21.754], [1.034, 8.259, 14.757], [10.755, 1.554, 15.932], [8.792, 4.518, 21.56], [3.631, 6.909, 18.184], [1.243, 3.387, 15.41], [1.743, 9.688, 19.411], [5.295, 7.045, 21.752], [10.541, 0.679, 22.043], [9.094, 5.466, 17.934], [1.428, 3.271, 17.535], [4.096, 8.65, 13.886], [6.988, 5.579, 19.745], [8.792, 9.768, 21.561], [10.746, 9.789, 16.359], [7.042, 4.555, 23.517], [10.631, 8.45, 19.945], [5.084, 5.499, 17.612], [4.22, 5.605, 14.448], [1.791, 9.77, 21.556], [2.958, 7.015, 14.376], [10.546, 7.366, 23.566], [5.074, 9.656, 19.407], [5.296, 8.515, 23.141], [1.791, 1.794, 21.749], [1.761, 4.399, 19.415], [6.96, 7.958, 15.715], [6.957, 3.028, 19.683], [10.527, 5.663, 19.997], [7.044, 5.928, 22.044], [5.293, 1.795, 21.751], [10.542, 5.93, 22.042], [7.043, 9.805, 23.519], [3.544, 9.807, 23.509], [9.222, 10.097, 15.063], [3.541, 2.117, 23.564], [3.516, 0.447, 19.828], [5.327, 4.271, 19.371], [5.11, 0.205, 17.611], [10.543, 2.116, 23.568], [8.476, 7.939, 18.702], [9.332, 6.522, 14.334], [10.575, 0.534, 19.889], [3.367, 8.441, 19.482], [1.09, 2.354, 13.604], [1.24, 5.709, 15.259], [7.224, 6.63, 17.491], [9.44, 1.582, 14.005], [0.283, 4.629, 11.709], [1.665, 0.468, 17.721], [8.8, 2.739, 17.881], [3.457, 1.902, 17.663], [6.142, 10.112, 14.274], [3.512, 7.612, 16.29], [7.971, 8.788, 14.031], [5.188, 9.03, 16.05], [5.436, 2.959, 17.539], [7.388, 2.435, 13.569], [2.482, 1.727, 12.097], [5.218, 4.259, 15.697], [7.007, 1.6, 18.071]]}, "notes_on_the_results": {"known_limit": "Where our DFT code holds a lanthanide's 4f shell in the core, it uses pslibrary's PAW files with an added f projector. That projector was set by agreement with VASP, so a repeat in VASP isn't wholly independent. "}, "run_times": ["melt and quench of 2 cells with the learned potential PET-MAD, 64 runs (164 atoms): 2,912 to 4,964 s each on 4 vCPUs (AMD EPYC, Intel Xeon).", "r²SCAN relaxation in our DFT code, 128 runs (164 atoms): 131 to 1,145 s each on 16 vCPUs (AMD EPYC, Intel Xeon).", "HSE06 single point in our DFT code, 4 runs (164 atoms): 548 to 1,209 s each on 16 vCPUs (AMD EPYC, Intel Xeon)."]}